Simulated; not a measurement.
{"formula": "BaAl4Se7", "space_group": "Pc", "property": "the band gap in LAK, TASK, mTASK or HLE17, semilocal stand-ins for a hybrid", "method": {"name": "a meta-GGA made for gaps, starting from the crystal as relaxed in r²SCAN+rVV10", "program": "VASP 6.6.1", "settings": {"functional": "mTASK"}, "run_in": "mTASK", "in_general": "Each meta-GGA is self-consistent on the ground state's structure and magnetic order, without spin–orbit coupling. Against measured gaps, our mean signed errors for s–p semiconductors and for insulators over 4.5 eV were: TASK +0.1 and −0.5 eV, mTASK +0.4 and +0.5, LAK −0.2 and −2.4, HLE17 −0.3 and −1.7, and r²SCAN −0.6 and −2.5. All were low for oxides with empty d shells, and TASK averaged −0.7 in oxides and fluorides. VASP gives the levels, and our own scripts find the band edges. Any check in GPAW calls Libxc through a wrapper of our own for LAK and HLE17, and makes some of its PAW files afresh."}, "values": {"band_gap_in_mTASK_in_eV": 4.23, "excess_of_the_least_direct_gap_over_the_band_gap_in_mTASK_in_eV": 0}, "structure": {"cell": {"a": 7.652, "b": 6.523, "c": 14.704, "beta": 121.17}, "sites": [["Ba", "2a", 0, 0.1444, 0], ["Al", "2a", 0.0739, 0.3452, 0.3184], ["Al", "2a", 0.3296, 0.1345, 0.8209], ["Al", "2a", 0.559, 0.338, 0.3051], ["Al", "2a", 0.5652, 0.4882, 0.0445], ["Se", "2a", 0.0025, -0.0003, 0.2673], ["Se", "2a", 0.2393, 0.394, 0.5025], ["Se", "2a", 0.2402, 0.4791, 0.739], ["Se", "2a", 0.4703, 0.0125, 0.2253], ["Se", "2a", 0.5596, 0.1358, 0.0061], ["Se", "2a", 0.7481, 0.4745, 0.7401], ["Se", "2a", 0.7788, 0.3522, 0.4913]], "relaxed_in": "r²SCAN+rVV10", "starting_structure": "a measured one from the Crystallography Open Database"}, "notes_on_the_results": {"notes": ["Band gap in mTASK, by VASP, on the structure that r²SCAN+rVV10 gave: 4.23 eV, direct, at the zone-boundary point k = (0, 0.5, 0). Here k is in the reciprocal axes of the conventional cell.", "Band gap in r²SCAN+rVV10 itself, by our DFT code in the ground state: 2.89 eV, direct, at the zone-boundary point k = (0, 0.5, 0)."]}, "run_times": {"this_calculation": ["VASP, mTASK ground state and band-edge search (24 atoms, 18 k-points): 11 min on 16 vCPUs (AMD EPYC)."]}}